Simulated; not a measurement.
{"formula": "Ca3Pt7Au2", "space_group": "R-3m", "property": "optical response and colour of a metal", "method": {"name": "r²SCAN", "program": "dft", "known_error": "In our tests on 21 metals, its reflectance near 633 nm missed the measured one by 4 percentage points in the median, but by 19 to 28 in copper, TiN and AuAl₂, and in an earlier test by 38 in VN."}, "notes": ["The spectrum is that of independent particles, without local fields or spin–orbit coupling. The free electrons' damping isn't calculated, but taken as 0.1 eV. The transitions between bands are smeared by 0.1 eV, and their lifetimes, which would smooth peaks and dips, are left out.", "A reflectance is a flat surface's at normal incidence, and the colour is that of its mirror reflection in daylight. They and ε are means over polarisations. The film is free-standing and has that mean ε, and the sunlight is AM1.5G. The sphere is far smaller than the wavelength, and a value for a range is a mean over photon energy.", "The lowest plasmon is taken as the first energy at which ε₁ rises through zero with an ε₂ under 2, or under 5 if that zero is sharp."], "structure": {"cell": {"a": 5.41, "c": 26.742}, "sites": [["Ca", "3a", 0, 0, 0], ["Ca", "6c", 0, 0, 0.1414], ["Pt", "3b", 0, 0, 0.5], ["Pt", "18h", 0.1649, 0.8351, 0.247], ["Au", "6c", 0, 0, 0.3331]], "relaxed_in": "r²SCAN", "starting_structure": "a calculated one from the Alexandria database"}, "values": {"unscreened_plasma_energy_of_free_electrons_eV": 3.31, "least_unscreened_plasma_energy_over_polarisations_eV": 2.78, "polarisation_of_plasmon_and_onset": "across c", "lowest_plasmon_eV": null, "interband_onset_eV": null, "reflectance_percent": {"450 nm": 54, "550 nm": 60, "633 nm": 63, "650 nm": 62}, "permittivity_at_633_nm": {"ε1": -8.6, "ε2": 23}, "interband_ε2": {"0.5 eV": 76, "0.75 eV": 32, "1 eV": 38, "1.25 eV": 49, "1.5 eV": 36, "2 eV": 22, "3 eV": 11, "5 eV": 5.6}, "plasmonic_quality_−ε1/ε2_at_633_nm": 0.38, "colour_CIELAB": {"L*": 82, "a*": 1, "b*": 6, "C*": 6}, "sunlight_absorbed_by_an_opaque_piece_percent": 37, "daylight_through_a_10_nm_film_percent": 25, "width_of_hyperbolic_range_eV": 0.0, "absorption_of_a_small_sphere_in_water_um2_per_um3": {"400 to 700 nm": 18, "700 to 1350 nm": 4.0}, "mean_interband_ε2_from_800_to_2500_nm": 42}, "ground_state": {"method": "r²SCAN", "program": "dft", "energy_above_hull_meV_per_atom": 0, "magnetic_order": "none"}, "notes_on_the_results": {"notes": ["The free electrons' plasma energy is 3.31 eV (3.5 across c and 2.8 along c). The plasmon is given for light polarised across c, where the crystal conducts best. That polarisation's ε₁ first rises through zero at 1.01 eV, but with an ε₂ of 32 that is too damped to count as a plasmon. That polarisation has no plasmon up to 24 eV.", "Up to 8 eV, the mean ε₂ of the transitions between bands has a local peak of 49 at 1.2 eV. For light polarised across c, the ε₂ of the transitions between bands is already over 1 at 0.3 eV, the lowest energy that is looked at, so no onset is given.", "At 633 nm, by axis, ε is −4.9 + 19i across c and −16 + 29i along c. Depending on the polarisation, it reflects 59% across c and 71% along c, a contrast of 12 points.", "The absorption of a small sphere of it in water has no strong, clear peak between 0.5 and 5 eV, but rises to 78 μm² per μm³ by 5 eV. The sphere's plasmon needs ε₁ near −3.5 and a small ε₂.", "From 5.74 eV to 6.84 eV, ε₁ is negative for one polarisation and positive for another, and that is the widest of several such stretches. But to count as hyperbolic it has to be larger in size than ε₂ in both, and no such range is 0.05 eV wide. Within that stretch it comes nearest at 5.92 eV, where ε is 0.51 + 4.4i across c and −1.2 + 4.3i along c."]}, "run_times": {"this_property": ["r²SCAN single point with independent-particle optics (12 atoms, 256 k-points, 214 bands, k·p interpolation between the k-points): 3.9 min on 4 vCPUs (Intel Xeon)."]}}